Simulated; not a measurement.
{"formula": "Y3WO7", "space_group": "C222_1", "property": "surface energy and band edges", "of": {"face": "(1 1 0)", "terminations": ["half a plane of O, with 2 O at 0.27 Å and Y at 0.88 Å beneath it as cut", "half a plane of O, with 3 O at 1.48 Å beneath it as cut"]}, "method": {"name": "r²SCAN+U (U = 3 eV on W) on a slab, with HSE06 for the band edges that are marked so", "program": "dft", "known_error": "Magnets with a gap are untested, and on ten faces of other crystals ionisation energies were on average 0.8 eV too low in r²SCAN and 0.4 eV off in HSE06, and up to 1.7 and 1.1 too low. No slab in those tests had a U."}, "notes": ["Those differ slightly, which adds to the error of any difference between the runs, and can by itself fail a check.", "The slab was started in the crystal's magnetic order, and no other was tried at the face.", "The band edges are the crystal's own, and leave out the face's states in the gap, which either side may hold.", "The moments are sizes, for each element's outermost atoms, however deep those lie. Each is within a sphere whose radius is about 0.4 of its atom's shortest bond, so a change in that bond at the face changes the value by that alone.", "The cut leaves half of one plane on each side, and a face that ends in a whole plane can have very different values.", "The cut breaks 16.8 Y–O (2.20 to 2.61 Å) and 2.1 W–O (1.96 Å) bonds per nm², for the two new faces together.", "The slab's two sides differ, so its energy and stress are their means, and any pair of numbers is in the order of the terminations.", "The slab is bare and stoichiometric. A learned potential (PET-OMat) chose its cut and starting positions, from which r²SCAN+U relaxed it, with its middle held. A reconstruction may have been missed.", "The values leave out spin–orbit coupling.", "The remaining notes are on the crystal's structure and ground state.", "The gap in r²SCAN+U may be too narrow, but a U on Mo or W can also open a gap in a crystal that is really a metal.", "The magnetic orders were compared without spin–orbit coupling, which is strong on W, and can change which is lowest.", "r²SCAN+U can choose the wrong magnetic order, or give one to a crystal that really has none.", "A U can give moments to a compound with one d electron that really has none, as it does the metal SrVO₃, and VO₂, whose ions really pair."], "caution": "Some of these results are doubtful; see the notes after them.", "values": {"mean_surface_energy_J_per_m2": 1.15, "ionisation_energy_eV": [4.78, 4.79], "electron_affinity_eV": [3.29, 3.31], "ionisation_energy_hse06_eV": [4.58, 4.66], "electron_affinity_hse06_eV": [3.24, 3.32], "filled_surface_states_above_valence_top_eV": 0.15, "mean_tensile_surface_stress_averaged_over_directions_N_per_m": 1.6, "outer_atoms_move_out_from_slab_middle_A": [{"O": -0.16}, {"O": -0.53}], "moment_within_spheres_of_topmost_atoms_μB": [{"W": 0.43}, {"W": {"least": 0.02, "greatest": 0.74}}], "their_moment_within_spheres_in_the_crystal_μB": [{"W": 0.45}, {"W": 0.45}]}, "structure": {"cell": {"a": 7.409, "b": 10.46, "c": 7.416}, "sites": [["Y", "4a", 0.0027, 0, 0], ["Y", "8c", 0.2332, 0.2659, 0.7504], ["W", "4a", 0.5001, 0, 0], ["O", "4b", 0, 0.1312, 0.25], ["O", "4b", 0, 0.5736, 0.25], ["O", "4b", 0, 0.864, 0.25], ["O", "8c", 0.1972, 0.3771, 0.029], ["O", "8c", 0.1988, 0.3775, 0.4718]], "relaxed_in": "r²SCAN+U (U = 3 eV on W)", "starting_structure": "a calculated one from the Alexandria database", "slab": {"atoms": 66, "thickness_A": 18.1, "surface_cell": {"a": 6.41, "b": 7.42, "gamma": 90.0}}}, "ground_state": {"method": "r²SCAN+U", "program": "dft", "energy_above_hull_meV_per_atom": 15, "magnetic_order": "ferromagnetic", "kind_of_order_is_decided_in_this_method": false}, "notes_on_the_results": {"notes": ["In HSE06 the crystal and the slab may have their open shells in different states, so its band edges are less sure.", "In the slab's middle, the orbitals that have a U started from the crystal's own filling. Near its faces they went on from a thinner slab's, which had started from that too. The free atoms were slightly shaken. Some or all of the outer W ions ended in another filling than the crystal's. The outer ions' other fillings weren't searched, and one may lie lower.", "The remaining notes are on the crystal's structure and ground state.", "The crystal's structure is within 0.1 Å of space group Cmcm.", "The lowest calculated mixture of competing phases rests on the fitted energy of W, with which that metal's compounds are usually off by 0.1 eV for each of its atoms, and seldom by over 0.3. Alloys and other metal-rich compounds of W are left out in r²SCAN+U, and one of them might lower the mixture.", "The magnetic order is undecided, since the lowest states are too close to rank with confidence.", "The gap depends on the order: in r²SCAN+U and on the same k-points, another state, with opposed spins and no net moment, has a gap that is 0.16 eV wider."]}, "run_times": {"this_property": ["The learned potential PET-OMat, first guess at the structure, which DFT may not use (22 atoms): 7 s on 4 vCPUs (Intel Xeon).", "The learned potential PET-OMat, screening and relaxations of candidate slabs, 4 runs: from 3.6 min (at most 200 atoms, 1 face) to 14 min (at most 96 atoms, 13 faces) on 16 vCPUs (AMD EPYC), summing to 28 min.", "r²SCAN+U relaxation in a fixed cell, 8 runs (spin-polarised): from 28 s (22 atoms, 48 k-points, 5 steps) to 7.3 min (88 atoms, 6 k-points, cell with vacuum, 9 steps) on 16 vCPUs (AMD EPYC), summing to 18 min.", "r²SCAN+U single point, 3 runs (22 atoms, spin-polarised): from 38 s to 53 s (both of those: 48 k-points) on 4 vCPUs (AMD EPYC), summing to 2.3 min.", "r²SCAN+U single point, 9 runs (spin-polarised, cell with vacuum): from 20 s (44 atoms, 4 k-points) to 3.8 min (66 atoms, 12 k-points) on 16 vCPUs (AMD EPYC), summing to 12 min.", "r²SCAN+U single point with band energies, 2 runs (66 atoms, bands at 20 k-points, spin-polarised, cell with vacuum): 2.0 min (12 k-points) and 3.2 min (16 k-points) on 16 vCPUs (AMD EPYC).", "r²SCAN+U single point with band energies (22 atoms, 36 k-points, bands at 1 k-point, spin-polarised): 26 s on 4 vCPUs (AMD EPYC).", "HSE06 single point with band energies (22 atoms, 36 k-points, bands at 1 k-point, spin-polarised): 85 s on 16 vCPUs (AMD EPYC).", "PBEsol+U single point, 2 runs (22 atoms, 8 k-points, spin-polarised): 13 s each on 4 vCPUs (AMD EPYC).", "PBEsol+U search for the lowest filling of the orbitals (22 atoms, 8 k-points, spin-polarised, light settings): 99 s on 4 vCPUs (AMD EPYC).", "HSE06 single point with band energies (22 atoms, 36 k-points, bands at 1 k-point, spin-polarised): 2.4 min on 16 vCPUs (AMD EPYC).", "HSE06 single point, 2 runs (44 atoms, 4 k-points, spin-polarised, cell with vacuum): 29 to 31 min each on 16 vCPUs (AMD EPYC).", "Together these used 34 vCPU-hours.", "These runs were for 3 cuts of its faces together."]}}